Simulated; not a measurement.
{"material": "amorphous Al₂Zr₂O₇ on monolayer WSe₂", "family": "amorphous insulators on monolayer channels", "design": {"channel": "WSe2", "host": "Al", "guest": "Zr", "share": 0.5, "nitrogen": 0}, "what": "one periodic stack of amorphous Al₂Zr₂O₇ and monolayer WSe₂, with two interfaces", "formula": "Al24W12Zr24H8O88Se24", "method": "A stack is periodic, with one perfect trigonal prismatic sheet of 12 formula units between the two faces of a film of the insulator. The film was melted and quenched alone by the learned potential PET-MAD, with every mass set to 25 u, and four hydrogens on each face, which extra anions balance (two H₂O in an oxide). Restraints kept it within 21 Å, the anions apart, and each hydrogen on an anion near its face. That potential, with D3's dispersion, laid the sheet on the film and set the stack's height. Then r²SCAN+rVV10 relaxed its atoms for up to about eight steps at Γ, and r²SCAN at one other k-point lined up the sheet and the film's middle by the potentials at their atoms. The insulator's edges are medians over 6 cells of the glass alone, which PET-MAD quenched and r²SCAN relaxed. They are from PBE0 with 1/ε∞ of exact exchange, in one snapshot of PET-MAD's zero-point and 300 K vibrations. The sheet is cut from the 2H crystal, as r²SCAN+rVV10 relaxes that. Its edges are the free sheet's in HSE06, each moved as spin–orbit coupling moves r²SCAN's. The code is our DFT code, but for the crystal, the spin–orbit shifts and the glass's ε∞, which are VASP's.", "check_against_measurements": {"summary": "This method failed its check, against 20 barriers for holes by photoemission on MoS₂ and WS₂ of one or more layers. A change of insulator was 1.31 eV off (root mean square), where 0.5 was allowed and predicting no change gives 1.28. The values were 1.0 eV off, and the worst, one each of TiO₂ and ZnO, 2.5 eV. Three changes of channel on silica were 0.95 eV off, against 0.57. Six conduction edges by internal photoemission were from 0.4 eV too low to 1.4 eV too high. These figures are from before hydrogen was tethered to the anions in the melt. The channel's gap, which the barrier for electrons subtracts, is unchecked, as are the density, the permittivity and the bonds.", "properties": {}}, "caveats": ["The barriers rest on the dipoles of the film's faces, which the potential and the assumed amount of hydrogen set, and the standard errors leave that out. The potential feels no long-range field, and nothing keeps a film unpolarised. So a stack's barriers are for the film's middle, between faces whose own can differ by 2 eV. An insulator that is grown on a sheet may meet it quite differently, and its screening of the sheet's gap isn't included.", "A stack has a gap if r²SCAN gives it over 0.3 eV at its one k-point. The others are averaged in, and the mean is unsound if they are the majority.", "By our own rule, a cell is partly crystallised if its cations' strongest Bragg peak is over half a perfect crystal's. Glassy ones have 0.15 to 0.4 of it, and some lie between.", "The hybrid's gaps of these glasses can miss those of real films by about 2 eV either way. Silica's is 9.9 eV against a measured 8.9 (Afanas'ev and Stesmans, 2000).", "The quick quench leaves defects in some films, such as molecules of water, or silicon with under four anions."], "this_stack": {"electron_barrier_ev": 1.109, "hole_barrier_ev": 3.465, "r2scan_gap_at_one_k_point_ev": 2.269}, "mean_of_all_stacks": {"electron_barrier_ev": 1.216, "hole_barrier_ev": 3.355, "percent_with_a_gap": 100.0}, "partly_crystallised": false, "strongest_bragg_peak_of_the_cations": 0.178, "closest_pair_across_without_hydrogen": {"atoms": "Se–O", "angstrom": 2.95}, "hydrogens_on_no_anion": 0, "oxygens_with_two_or_more_hydrogens": 1, "quench_ps": 14.4, "structure_from_learned_potential": {"lattice_angstrom": [[11.424, 0.0, 0.0], [-5.712, 9.894, 0.0], [0.0, 0.0, 25.049]], "sites_fractional": [["W", 0.1575, 0.6471, 0.0587], ["Se", 0.8237, 0.3135, 0.9923], ["Se", 0.8235, 0.3145, 0.1257], ["W", 0.3232, 0.9806, 0.0588], ["Se", 0.9908, 0.6473, 0.9923], ["Se", 0.9905, 0.6466, 0.1239], ["W", 0.1565, 0.1476, 0.0589], ["Se", 0.8241, 0.8148, 0.9924], ["Se", 0.8236, 0.8141, 0.1248], ["W", 0.3226, 0.4803, 0.0594], ["Se", 0.9904, 0.1478, 0.9926], ["Se", 0.9904, 0.1478, 0.1256], ["W", 0.49, 0.8143, 0.0587], ["Se", 0.157, 0.4804, 0.9926], ["Se", 0.1567, 0.4811, 0.1257], ["W", 0.4904, 0.3138, 0.0588], ["Se", 0.1567, 0.981, 0.9922], ["Se", 0.1559, 0.9803, 0.1247], ["W", 0.6574, 0.6477, 0.0582], ["Se", 0.3239, 0.3146, 0.9926], ["Se", 0.3237, 0.3141, 0.1253], ["W", 0.824, 0.9814, 0.059], ["Se", 0.4884, 0.6456, 0.9932], ["Se", 0.4917, 0.6486, 0.1244], ["W", 0.6574, 0.1481, 0.0592], ["Se", 0.3233, 0.8141, 0.9921], ["Se", 0.3237, 0.8143, 0.1251], ["W", 0.8235, 0.4798, 0.0584], ["Se", 0.4906, 0.1474, 0.9926], ["Se", 0.4897, 0.147, 0.1253], ["W", 0.9903, 0.8142, 0.0584], ["Se", 0.657, 0.4807, 0.9921], ["Se", 0.6572, 0.481, 0.1245], ["W", 0.9901, 0.3144, 0.0592], ["Se", 0.6571, 0.9813, 0.993], ["Se", 0.6567, 0.9808, 0.1254], ["O", 0.6827, 0.9738, 0.3807], ["Al", 0.2807, 0.8567, 0.3943], ["O", 0.2538, 0.1418, 0.4157], ["O", 0.9963, 0.1564, 0.5316], ["O", 0.4053, 0.8694, 0.7064], ["O", 0.6147, 0.696, 0.6389], ["O", 0.0128, 0.0435, 0.3793], ["O", 0.3238, 0.3067, 0.7019], ["Zr", 0.5911, 0.7169, 0.8188], ["O", 0.9231, 0.662, 0.4936], ["Zr", 0.4391, 0.506, 0.647], ["O", 0.2853, 0.9851, 0.2379], ["O", 0.7889, 0.9844, 0.5821], ["O", 0.2844, 0.7364, 0.6203], ["O", 0.3671, 0.9893, 0.4399], ["Al", 0.1064, 0.6704, 0.6108], ["Zr", 0.6701, 0.3327, 0.3488], ["Zr", 0.8729, 0.9258, 0.7517], ["O", 0.5567, 0.1377, 0.575], ["O", 0.0778, 0.9744, 0.5031], ["O", 0.9904, 0.7054, 0.3407], ["O", 0.0588, 0.0386, 0.6011], ["O", 0.8205, 0.269, 0.3588], ["O", 0.609, 0.0376, 0.6627], ["Zr", 0.8022, 0.2878, 0.4484], ["O", 0.5782, 0.5063, 0.7031], ["O", 0.6597, 0.4166, 0.7831], ["O", 0.9356, 0.7429, 0.8789], ["O", 0.9361, 0.7221, 0.2387], ["O", 0.1798, 0.6332, 0.7515], ["Zr", 0.3362, 0.7035, 0.5431], ["Zr", 0.6297, 0.7626, 0.5701], ["Al", 0.1619, 0.0486, 0.3517], ["O", 0.8337, 0.2212, 0.6096], ["O", 0.0788, 0.0864, 0.7166], ["Al", 0.3944, 0.2152, 0.6637], ["O", 0.3699, 0.5512, 0.2349], ["O", 0.4694, 0.2501, 0.3665], ["Zr", 0.5056, 0.0276, 0.5036], ["O", 0.7721, 0.6484, 0.3971], ["Al", 0.3102, 0.4123, 0.467], ["O", 0.9182, 0.1833, 0.4302], ["O", 0.7766, 0.8237, 0.3226], ["Al", 0.92, 0.9878, 0.3172], ["O", 0.4602, 0.3263, 0.6081], ["O", 0.5015, 0.2269, 0.7143], ["O", 0.5586, 0.701, 0.4052], ["Zr", 0.465, 0.374, 0.7697], ["Al", 0.5496, 0.2885, 0.5603], ["Al", 0.7825, 0.6161, 0.5347], ["Zr", 0.0356, 0.3469, 0.3735], ["O", 0.5939, 0.1394, 0.3065], ["O", 0.7303, 0.4397, 0.5635], ["Al", 0.6335, 0.8135, 0.3517], ["Al", 0.1458, 0.2089, 0.572], ["O", 0.2124, 0.7108, 0.2666], ["Zr", 0.0802, 0.9112, 0.6562], ["O", 0.6397, 0.6065, 0.5025], ["O", 0.1394, 0.652, 0.5375], ["O", 0.2378, 0.2756, 0.5108], ["O", 0.3255, 0.9104, 0.5429], ["O", 0.3766, 0.468, 0.3307], ["Zr", 0.8005, 0.6536, 0.3094], ["O", 0.7534, 0.7164, 0.7823], ["Al", 0.7273, 0.1067, 0.3287], ["Al", 0.3434, 0.3213, 0.3716], ["O", 0.0681, 0.6979, 0.6786], ["O", 0.8531, 0.944, 0.4765], ["Zr", 0.1767, 0.0347, 0.7865], ["Al", 0.1459, 0.2632, 0.6918], ["Al", 0.6601, 0.2845, 0.7431], ["O", 0.6214, 0.4828, 0.3223], ["O", 0.6613, 0.6308, 0.2426], ["O", 0.191, 0.3262, 0.4104], ["Zr", 0.4209, 0.9463, 0.6295], ["Zr", 0.4734, 0.4648, 0.2644], ["O", 0.3054, 0.045, 0.6406], ["O", 0.1175, 0.4496, 0.3104], ["O", 0.1954, 0.3187, 0.6243], ["Zr", 0.0047, 0.4856, 0.7068], ["O", 0.4729, 0.2964, 0.2407], ["O", 0.7995, 0.4009, 0.7033], ["Zr", 0.074, 0.1211, 0.4561], ["O", 0.8964, 0.8024, 0.6959], ["O", 0.9907, 0.4945, 0.6213], ["Al", 0.8444, 0.1556, 0.5458], ["Zr", 0.7785, 0.5929, 0.7321], ["O", 0.8192, 0.4683, 0.2953], ["O", 0.9987, 0.4659, 0.4179], ["Al", 0.3446, 0.6995, 0.7286], ["Al", 0.927, 0.9527, 0.5469], ["O", 0.4755, 0.2183, 0.4979], ["O", 0.4572, 0.8268, 0.4761], ["Al", 0.1163, 0.7485, 0.7527], ["O", 0.3541, 0.5744, 0.6924], ["O", 0.1668, 0.8499, 0.8168], ["Al", 0.7631, 0.0626, 0.6407], ["O", 0.4723, 0.7675, 0.7781], ["O", 0.5212, 0.7795, 0.2976], ["Zr", 0.2984, 0.61, 0.2946], ["O", 0.7957, 0.0117, 0.7008], ["O", 0.8758, 0.326, 0.5225], ["O", 0.3273, 0.206, 0.8088], ["Al", 0.849, 0.3794, 0.5858], ["O", 0.1768, 0.9182, 0.7264], ["O", 0.6071, 0.1736, 0.4275], ["Zr", 0.1297, 0.8261, 0.2744], ["O", 0.0556, 0.3441, 0.7125], ["Al", 0.4103, 0.7018, 0.4282], ["O", 0.5202, 0.8717, 0.5731], ["O", 0.9973, 0.976, 0.8152], ["O", 0.2683, 0.1982, 0.3149], ["Al", 0.4272, 0.1661, 0.4314], ["O", 0.8563, 0.0913, 0.2985], ["O", 0.7204, 0.9232, 0.7941], ["O", 0.4511, 0.4301, 0.4293], ["O", 0.7148, 0.0808, 0.4936], ["O", 0.2499, 0.9487, 0.343], ["O", 0.4259, 0.5969, 0.5702], ["O", 0.068, 0.7995, 0.5898], ["O", 0.8237, 0.7757, 0.5649], ["O", 0.7575, 0.4283, 0.419], ["O", 0.1351, 0.7659, 0.4331], ["O", 0.0473, 0.9554, 0.2946], ["O", 0.9476, 0.6124, 0.7664], ["O", 0.656, 0.1448, 0.7718], ["Zr", 0.9376, 0.6194, 0.4159], ["Al", 0.6139, 0.587, 0.4325], ["O", 0.4719, 0.5185, 0.8148], ["O", 0.3142, 0.5661, 0.4711], ["Zr", 0.6071, 0.9717, 0.7424], ["O", 0.3343, 0.7386, 0.3741], ["O", 0.6233, 0.7766, 0.8942], ["Zr", 0.4033, 0.1334, 0.2838], ["Al", 0.7765, 0.0164, 0.4422], ["Zr", 0.1332, 0.8281, 0.5116], ["H", 0.906, 0.4741, 0.2918], ["H", 0.9163, 0.6567, 0.2105], ["H", 0.6933, 0.6851, 0.2107], ["H", 0.5606, 0.7732, 0.2644], ["H", 0.109, 0.8062, 0.8476], ["H", 0.8915, 0.6681, 0.8544], ["H", 0.9358, 0.8176, 0.86], ["H", 0.6791, 0.8725, 0.8989]]}, "structure_after_r2scan": {"lattice_angstrom": [[11.424, 0.0, 0.0], [-5.712, 9.894, 0.0], [0.0, 0.0, 25.049]], "sites_fractional": [["W", 0.1491, 0.6319, 0.0585], ["Se", 0.8143, 0.2983, 0.9917], ["Se", 0.814, 0.2992, 0.1256], ["W", 0.3137, 0.965, 0.0586], ["Se", 0.9817, 0.6315, 0.9919], ["Se", 0.981, 0.631, 0.1239], ["W", 0.1474, 0.1319, 0.0588], ["Se", 0.8151, 0.7997, 0.9914], ["Se", 0.8137, 0.7987, 0.1245], ["W", 0.3135, 0.4648, 0.0591], ["Se", 0.9813, 0.1327, 0.992], ["Se", 0.9807, 0.1322, 0.1255], ["W", 0.4808, 0.799, 0.0581], ["Se", 0.1478, 0.465, 0.9919], ["Se", 0.1476, 0.4655, 0.1259], ["W", 0.4806, 0.2987, 0.0586], ["Se", 0.1476, 0.9657, 0.9915], ["Se", 0.1464, 0.9644, 0.125], ["W", 0.6479, 0.6322, 0.0574], ["Se", 0.3139, 0.2987, 0.9921], ["Se", 0.3143, 0.2988, 0.1257], ["W", 0.8143, 0.9659, 0.0585], ["Se", 0.4784, 0.63, 0.9918], ["Se", 0.4829, 0.6334, 0.1242], ["W", 0.6476, 0.133, 0.0588], ["Se", 0.3142, 0.7988, 0.9915], ["Se", 0.315, 0.799, 0.1254], ["W", 0.8134, 0.4642, 0.058], ["Se", 0.4805, 0.1322, 0.992], ["Se", 0.4803, 0.1318, 0.1253], ["W", 0.9809, 0.7989, 0.058], ["Se", 0.647, 0.4646, 0.9911], ["Se", 0.6477, 0.4658, 0.1247], ["W", 0.9809, 0.2992, 0.0589], ["Se", 0.6477, 0.967, 0.9923], ["Se", 0.6472, 0.9654, 0.1252], ["O", 0.6844, 0.9762, 0.381], ["Al", 0.2818, 0.8612, 0.394], ["O", 0.2555, 0.1486, 0.4153], ["O", 0.9977, 0.1581, 0.5316], ["O", 0.4085, 0.8721, 0.7063], ["O", 0.6196, 0.7023, 0.6408], ["O", 0.0153, 0.0487, 0.379], ["O", 0.3262, 0.3095, 0.7021], ["Zr", 0.5937, 0.7215, 0.8198], ["O", 0.9267, 0.6676, 0.4922], ["Zr", 0.4428, 0.5103, 0.647], ["O", 0.2869, 0.9864, 0.2383], ["O", 0.7923, 0.9894, 0.5835], ["O", 0.2872, 0.7392, 0.6201], ["O", 0.3583, 0.9901, 0.4428], ["Al", 0.1107, 0.6766, 0.6086], ["Zr", 0.6714, 0.3355, 0.3489], ["Zr", 0.875, 0.9295, 0.7521], ["O", 0.5668, 0.148, 0.5737], ["O", 0.0822, 0.9789, 0.5018], ["O", 0.9895, 0.7142, 0.341], ["O", 0.0626, 0.0411, 0.6002], ["O", 0.8178, 0.2693, 0.3599], ["O", 0.6123, 0.0465, 0.6639], ["Zr", 0.8033, 0.2878, 0.4491], ["O", 0.5818, 0.5097, 0.7022], ["O", 0.6636, 0.4213, 0.7825], ["O", 0.9433, 0.7425, 0.8788], ["O", 0.9344, 0.7247, 0.2395], ["O", 0.1823, 0.6386, 0.7497], ["Zr", 0.3422, 0.7091, 0.5437], ["Zr", 0.635, 0.7685, 0.5722], ["Al", 0.1647, 0.0553, 0.3511], ["O", 0.8388, 0.2265, 0.6105], ["O", 0.0808, 0.0911, 0.7173], ["Al", 0.3969, 0.2187, 0.6638], ["O", 0.3678, 0.5527, 0.2354], ["O", 0.4726, 0.2533, 0.3688], ["Zr", 0.5109, 0.0352, 0.5039], ["O", 0.7683, 0.6448, 0.3962], ["Al", 0.3102, 0.4174, 0.4672], ["O", 0.9186, 0.1843, 0.4307], ["O", 0.78, 0.8273, 0.3229], ["Al", 0.9225, 0.9918, 0.3167], ["O", 0.4636, 0.3314, 0.6086], ["O", 0.5051, 0.2321, 0.7142], ["O", 0.5616, 0.7056, 0.4056], ["Zr", 0.4684, 0.3778, 0.7697], ["Al", 0.5525, 0.2952, 0.5601], ["Al", 0.7873, 0.6219, 0.5339], ["Zr", 0.0335, 0.346, 0.3724], ["O", 0.5945, 0.1421, 0.3075], ["O", 0.7341, 0.4461, 0.564], ["Al", 0.636, 0.8162, 0.3515], ["Al", 0.1477, 0.212, 0.572], ["O", 0.2108, 0.7142, 0.2701], ["Zr", 0.0824, 0.9111, 0.6553], ["O", 0.6434, 0.6105, 0.5025], ["O", 0.1463, 0.6589, 0.5357], ["O", 0.238, 0.2805, 0.5107], ["O", 0.3325, 0.9167, 0.5444], ["O", 0.3814, 0.4735, 0.3309], ["Zr", 0.7981, 0.6534, 0.3085], ["O", 0.7554, 0.7208, 0.7822], ["Al", 0.7273, 0.1088, 0.3288], ["Al", 0.3469, 0.3268, 0.372], ["O", 0.0728, 0.7081, 0.6762], ["O", 0.8555, 0.945, 0.4767], ["Zr", 0.1798, 0.0393, 0.7866], ["Al", 0.1484, 0.267, 0.6922], ["Al", 0.6643, 0.2895, 0.7422], ["O", 0.6205, 0.4798, 0.3205], ["O", 0.657, 0.6319, 0.2432], ["O", 0.1915, 0.3318, 0.4106], ["Zr", 0.4246, 0.9498, 0.6302], ["Zr", 0.4696, 0.4628, 0.2633], ["O", 0.3099, 0.0491, 0.6402], ["O", 0.1202, 0.4532, 0.3112], ["O", 0.1971, 0.321, 0.6246], ["Zr", 0.0079, 0.4912, 0.7055], ["O", 0.4734, 0.2963, 0.2399], ["O", 0.8022, 0.404, 0.7015], ["Zr", 0.0757, 0.1253, 0.456], ["O", 0.8994, 0.8059, 0.6959], ["O", 0.9947, 0.5008, 0.6201], ["Al", 0.8473, 0.1589, 0.5468], ["Zr", 0.78, 0.5985, 0.7316], ["O", 0.8245, 0.4737, 0.2976], ["O", 0.9978, 0.4656, 0.4172], ["Al", 0.3483, 0.7027, 0.729], ["Al", 0.9314, 0.9555, 0.5465], ["O", 0.4739, 0.224, 0.4987], ["O", 0.4628, 0.8342, 0.477], ["Al", 0.1198, 0.7547, 0.7515], ["O", 0.3578, 0.5773, 0.6932], ["O", 0.1691, 0.8531, 0.8155], ["Al", 0.7652, 0.0681, 0.6417], ["O", 0.4747, 0.7725, 0.7788], ["O", 0.5238, 0.783, 0.2976], ["Zr", 0.3001, 0.6141, 0.2948], ["O", 0.7957, 0.0141, 0.7014], ["O", 0.8778, 0.3294, 0.523], ["O", 0.3314, 0.2111, 0.8086], ["Al", 0.8506, 0.3829, 0.5862], ["O", 0.1799, 0.9241, 0.7258], ["O", 0.6048, 0.1688, 0.4315], ["Zr", 0.1282, 0.83, 0.2741], ["O", 0.0589, 0.3497, 0.712], ["Al", 0.4151, 0.7092, 0.429], ["O", 0.525, 0.8758, 0.5752], ["O", 0.9995, 0.9767, 0.8148], ["O", 0.2743, 0.2056, 0.315], ["Al", 0.4242, 0.1688, 0.4329], ["O", 0.8602, 0.098, 0.2999], ["O", 0.7232, 0.9272, 0.7947], ["O", 0.4514, 0.4345, 0.4297], ["O", 0.719, 0.0824, 0.4949], ["O", 0.2512, 0.9541, 0.3432], ["O", 0.4316, 0.602, 0.5714], ["O", 0.0738, 0.8058, 0.587], ["O", 0.8275, 0.7797, 0.5654], ["O", 0.7566, 0.4265, 0.4197], ["O", 0.1358, 0.7651, 0.4318], ["O", 0.0527, 0.9656, 0.2938], ["O", 0.9508, 0.6166, 0.7635], ["O", 0.6591, 0.1504, 0.7724], ["Zr", 0.9379, 0.6208, 0.4152], ["Al", 0.6142, 0.5897, 0.433], ["O", 0.474, 0.5241, 0.8124], ["O", 0.3196, 0.5735, 0.4718], ["Zr", 0.6093, 0.9767, 0.7434], ["O", 0.341, 0.7475, 0.375], ["O", 0.6269, 0.7771, 0.8953], ["Zr", 0.4052, 0.1351, 0.2832], ["Al", 0.7769, 0.0165, 0.4429], ["Zr", 0.144, 0.8368, 0.5093], ["H", 0.9122, 0.4819, 0.2927], ["H", 0.9135, 0.6696, 0.2077], ["H", 0.685, 0.6857, 0.211], ["H", 0.5616, 0.776, 0.264], ["H", 0.1125, 0.8095, 0.8466], ["H", 0.8993, 0.6662, 0.8549], ["H", 0.9347, 0.8135, 0.8608], ["H", 0.6818, 0.8727, 0.9021]]}, "definitions": "The barrier for holes is the channel's valence edge less the insulator's, and that for electrons is the insulator's conduction edge less the channel's. By our own rule, the glass's valence edge passes over one filled level for every 20 anions, which in oxides usually puts it 0.2 to 0.7 eV under the highest, and with nitrogen can put it further. Its conduction edge passes over up to as many empty levels that are spread over fewer than ten atoms.", "run_times": ["r²SCAN and HSE06 on the channel in our DFT code, 2 runs (3 to 12 atoms): 24 to 45 s each on 16 vCPUs (AMD EPYC, Intel Xeon).", "melt, quench and vibrations of the glass with PET-MAD, 6 runs (110 atoms): 1,083 to 4,447 s each on 4 vCPUs (AMD EPYC, Intel Xeon).", "r²SCAN relaxation of the glass in our DFT code, 6 runs (110 atoms): 102 to 348 s each on 16 vCPUs (AMD EPYC, Intel Xeon).", "levels of the glass in our DFT code, once with HSE06 and twice with dielectric-dependent PBE0, 6 runs (110 atoms): 188 to 1,112 s each on 16 vCPUs (AMD EPYC, Intel Xeon).", "melt and quench of the film with PET-MAD, 16 runs (144 atoms): 2,240 to 4,421 s each on 4 vCPUs (AMD EPYC).", "relaxation of the sheet on the film with PET-MAD and D3, 16 runs (180 atoms): 433 to 781 s each on 4 vCPUs (AMD EPYC).", "r²SCAN+rVV10 relaxation of the stack in our DFT code, 16 runs (180 atoms): 71 to 317 s each on 16 vCPUs (AMD EPYC, Intel Xeon)."]}